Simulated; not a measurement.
{"formula": "Ca3Al3SbSi2O14", "space_group": "P321", "property": "relaxed structure and formation energy", "method": {"name": "r²SCAN", "program": "dft", "known_error": "On oxides and halides in our tests, it missed measured formation enthalpies by 0.07 eV per atom and volumes by 1% on average. Its competing phases and elements may have used one too. Put on one zero, their energies agreed within 0.13 meV per atom in nine of ten, but about one magnetic run in fifty ended in another state."}, "notes": ["A learned potential took the relaxation's first steps, and DFT finished it. No distortion of lower symmetry was looked for, except any that an order of spins or orbitals brings, so the crystal may be unstable against one.", "The values with spin–orbit coupling rest on a further run, with no atom moved. All the others leave it out.", "The hull is built from a list of measured and predicted phases of these elements, in the same method. Most of those were relaxed by a learned potential and then loosely by DFT, which in a few left the potential's cell as it was.", "A label such as O1 counts that element's sites, in the structure's order.", "Our list of phases has no other structure of this formula, so none was compared.", "The gap in r²SCAN is typically 20 to 30% too narrow, by our tests."], "structure": {"cell": {"a": 8.019, "c": 4.92}, "sites": [["Ca", "3e", 0.4254, 0, 0], ["Al", "3f", 0.7441, 0, 0.5], ["Sb", "1a", 0, 0, 0], ["Si", "2d", "1/3", "2/3", 0.4586], ["O", "2d", "1/3", "2/3", 0.7836], ["O", "6g", 0.0928, 0.227, 0.7608], ["O", "6g", 0.1562, 0.6849, 0.323]], "relaxed_in": "r²SCAN", "before_relaxation": {"source": "a calculated one from the Materials Cloud three-dimensional crystals database, as copied in the data set Massive Atomic Diversity", "space_group": "P321", "cell": {"a": 7.991, "c": 4.941}, "sites": [["Ca", "3e", 0.427, 0, 0], ["Al", "3f", 0.7468, 0, 0.5], ["Sb", "1a", 0, 0, 0], ["Si", "2d", "1/3", "2/3", 0.4575], ["O", "2d", "1/3", "2/3", 0.7835], ["O", "6g", 0.0882, 0.2278, 0.759], ["O", "6g", 0.1544, 0.684, 0.3194]]}}, "values": {"formation_energy_eV_per_atom": -3.081, "energy_above_hull_meV_per_atom": 3, "cohesive_energy_eV_per_atom": 6.07, "band_gap_eV": 4.89, "gap_is_direct": false, "least_direct_gap_eV": 5.02, "density_g_per_cm3": 3.66, "volume_Å3_per_atom": 11.91, "magnetic_order": "none", "formation_energy_with_spin_orbit_eV_per_atom": -3.08, "band_gap_with_spin_orbit_eV": 4.89, "least_direct_gap_with_spin_orbit_eV": 5.02, "dimensions_of_bonding": 3, "is_polar": false, "nearest_neighbours_Å": {"Si–O": 1.6, "Al–O": 1.76, "Sb–O": 1.97, "Ca–O": 2.38}, "neighbours": {"Ca": "8 O at 2.38 to 2.85 Å", "Al": "4 O (2 at 1.76 and 2 at 1.77 Å) [AlO₄ tetrahedron, angles 103 to 128°]", "Sb": "6 O at 1.97 Å [SbO₆ octahedron, angles 86 to 99°]", "Si": "4 O (1 at 1.60 and 3 at 1.64 Å) [SiO₄ tetrahedron, angles 105 to 114°]", "O1": "1 Si at 1.60 Å and 3 Ca at 2.62 Å", "O2": "1 Al at 1.76 Å, 1 Sb at 1.97 Å (Al–O–Sb 118°) and 1 Ca at 2.38 Å", "O3": "1 Si at 1.64 Å, 1 Al at 1.77 Å (Si–O–Al 126°) and 2 Ca at 2.41 and 2.85 Å"}, "shortest_distances_of_other_pairs_Å": {"Al–Si": 3.04, "Al–Sb": 3.2, "Ca–Si": 3.29, "Ca–Sb": 3.41, "Ca–Al": 3.55, "Al–Al": 3.55}, "lowest_mixture_of_other_formulas": [{"formula": "Ca3Al2Si3O12", "space_group": "Ia-3d", "share_of_atoms": 0.58, "formation_energy_eV_per_atom": -3.313, "structure_is_from": "the Materials Project"}, {"formula": "Ca2Sb2O7", "space_group": "Imma", "share_of_atoms": 0.239, "formation_energy_eV_per_atom": -2.36, "structure_is_from": "the Materials Project"}, {"formula": "Al2O3", "space_group": "R-3c", "share_of_atoms": 0.181, "formation_energy_eV_per_atom": -3.308, "structure_is_from": "the Materials Project"}], "energy_above_that_mixture_meV_per_atom": 3}, "notes_on_the_results": {"notes": ["Through its 8 O, Ca shares edges with 4 Ca, 1 Sb and 2 Si, and corners with 6 Al and 2 Si. Through its 4 O, Al shares corners with 6 Ca, 2 Sb and 2 Si. Through its 6 O, Sb shares edges with 3 Ca, and corners with 6 Al. Through its 4 O, Si shares edges with 3 Ca, and corners with 3 Ca and 3 Al.", "The formation energy is relative to fcc Ca, fcc Al, rhombohedral Sb, diamond Si and O₂ molecules.", "No moments survive from a start with parallel spins.", "The band gap is indirect, from a point near k = (0, 0, 0.33) to Γ. The least direct gap lies at Γ. Here k is in the reciprocal axes of the conventional cell."]}, "run_times": {"relaxation_and_ground_state": ["The learned potential PET-MAD, first guess at the structure, which DFT may not use (23 atoms): 18 s on 4 vCPUs (Intel Xeon).", "r²SCAN single point, 3 runs (23 atoms): from 19 s (180 k-points) to 27 s (36 k-points) on 4 vCPUs, summing to 73 s.", "r²SCAN relaxation (23 atoms, 36 k-points, 5 steps): 46 s on 4 vCPUs (Intel Xeon Platinum 8259CL).", "r²SCAN single point with band energies, 2 runs (23 atoms, 36 k-points): 32 s (bands at 9 k-points) and 48 s (bands at 55 k-points) on 4 vCPUs (Intel Xeon).", "r²SCAN+SOC single point with band energies (23 atoms, 36 k-points, bands at 10 k-points): 15 s on 16 vCPUs (AMD EPYC).", "Together these used 18 vCPU-minutes."]}}